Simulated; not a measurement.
{"formula": "Bi2Ti2O7", "space_group": "Fd-3m", "property": "band gap under pressure", "method": {"name": "r²SCAN, from cells of slightly less and more volume with the shape and atoms relaxed, at 0 K", "program": "dft", "known_error": "In our tests of r²SCAN on nine mostly stiff crystals without moments, the gap's dE/d ln V was on average 1.0 eV from the measured one and its dE/dP 7 meV per GPa, though a soft crystal's error per GPa can be many times that."}, "notes": ["The slopes leave out spin–orbit coupling, which can change them.", "The remaining notes are on the crystal's structure and ground state.", "With spin–orbit coupling a gap in r²SCAN is usually too narrow, so it needn't be nearer the real one than the gap without."], "caution": "Some of these results are doubtful; see the notes after them.", "values": {"gap_slope_with_pressure_meV_per_GPa": null, "gap_slope_with_log_volume_eV": null, "least_direct_gap_slope_with_log_volume_eV": 0.61, "hydrostatic_bulk_modulus_GPa": 190}, "structure": {"origin_choice": 2, "cell": {"a": 10.322}, "sites": [["Bi", "16c", 0, 0, 0], ["Ti", "16d", 0.5, 0.5, 0.5], ["O", "8a", 0.125, 0.125, 0.125], ["O", "48f", 0.4264, 0.125, 0.125]], "relaxed_in": "r²SCAN", "starting_structure": "a calculated one from the Materials Project"}, "ground_state": {"method": "r²SCAN", "program": "dft", "energy_above_hull_meV_per_atom": 56, "band_gap_eV": 3.06, "band_gap_with_spin_orbit_eV": 2.63, "magnetic_order": "none"}, "notes_on_the_results": {"notes": ["With 2% less and more volume (steps of 0.02 in ln V), and the shape and atoms relaxed, the pressure changes by +3.97 and −3.65 GPa, which is a bulk modulus of 190 GPa.", "The r²SCAN gap changes by −15 meV when squeezed and by +4 meV when stretched. Those make no single slope, as the top of the valence bands moves to another k-point when stretched. The squeezed side alone gives a dE/d ln V of 0.77 eV and the stretched side 0.19, and neither counts as a result.", "The least direct gap changes by −15 meV when squeezed and by +9 meV when stretched, so its dE/d ln V is 0.61 eV and its dE/dP is −3.2 meV per GPa. The two sides differ, so that slope is rough.", "A slope of under 1 eV in the volume is within the method's error, so even its sign is unsure.", "The remaining notes are on the crystal's structure and ground state.", "Another structure of this formula, one from the Materials Project in space group Pna2_1, lies 38 meV per atom below the crystal.", "Without spin–orbit coupling, a wide gap in r²SCAN of an oxide of Bi is typically within about 10% of the measured edge of absorption."]}, "run_times": {"this_property": ["r²SCAN relaxation in a fixed cell, 3 runs (22 atoms, 5×5×5 k-mesh): from 6 s (1 step) to 10 s (3 steps) on 16 vCPUs (AMD EPYC), summing to 25 s.", "r²SCAN single point with band energies, 3 runs (22 atoms): from 9 s (3×3×3 k-mesh, bands at 9 k-points) to 13 s (4×4×4 k-mesh, bands at 10 k-points) on 4 vCPUs (AMD EPYC), summing to 35 s.", "Together these used 9.0 vCPU-minutes."]}}